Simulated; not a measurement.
{"formula": "RhCu2Au", "space_group": "P4/mmm", "property": "optical response and colour of a metal", "method": {"name": "r²SCAN", "program": "dft", "known_error": "In our tests on 21 metals, its reflectance near 633 nm missed the measured one by 4 percentage points in the median, but by 19 to 28 in copper, TiN and AuAl₂, and in an earlier test by 38 in VN."}, "notes": ["The spectrum is that of independent particles, without local fields or spin–orbit coupling. The free electrons' damping isn't calculated, but taken as 0.1 eV. The transitions between bands are smeared by 0.1 eV, and their lifetimes, which would smooth peaks and dips, are left out.", "A reflectance is a flat surface's at normal incidence, and the colour is that of its mirror reflection in daylight. They and ε are means over polarisations. The film is free-standing and has that mean ε, and the sunlight is AM1.5G. The sphere is far smaller than the wavelength, and a value for a range is a mean over photon energy.", "r²SCAN puts the filled d bands of Cu and Au too high, so any transitions from them begin too low, in a true metal by some tenths of an eV. These are the figures of the magnetic order that is given, and can change much with that order. The plasma energy and colour can be far off if the moments are false.", "The lowest plasmon is taken as the first energy at which ε₁ rises through zero with an ε₂ under 2, or under 5 if that zero is sharp.", "The remaining notes are on the crystal's structure and ground state.", "The magnetic orders were compared without spin–orbit coupling, which is strong on Rh, and can change which is lowest."], "caution": "The crystal's structure or ground state is in some doubt; see the notes after the results.", "values": {"unscreened_plasma_energy_of_free_electrons_eV": 4.35, "polarisation_of_plasmon_and_onset": "none, as they are those of the mean ε", "lowest_plasmon_eV": null, "interband_onset_eV": null, "reflectance_percent": {"450 nm": 60, "550 nm": 65, "633 nm": 65, "650 nm": 66}, "permittivity_at_633_nm": {"ε1": -9.7, "ε2": 25}, "interband_ε2": {"0.5 eV": 72, "0.75 eV": 49, "1 eV": 41, "1.25 eV": 42, "1.5 eV": 33, "2 eV": 24, "3 eV": 11, "5 eV": 5.5}, "plasmonic_quality_−ε1/ε2_at_633_nm": 0.39, "colour_CIELAB": {"L*": 84, "a*": -1, "b*": 4, "C*": 4}, "sunlight_absorbed_by_an_opaque_piece_percent": 34, "daylight_through_a_10_nm_film_percent": 20, "width_of_hyperbolic_range_eV": 0.0, "absorption_of_a_small_sphere_in_water_um2_per_um3": {"400 to 700 nm": 16, "700 to 1350 nm": 3.8}, "mean_interband_ε2_from_800_to_2500_nm": 45}, "structure": {"cell": {"a": 3.036, "c": 5.89}, "sites": [["Rh", "1a", 0, 0, 0], ["Cu", "2h", 0.5, 0.5, 0.2356], ["Au", "1b", 0, 0, 0.5]], "relaxed_in": "r²SCAN", "starting_structure": "a calculated one from the Alexandria database"}, "ground_state": {"method": "r²SCAN", "program": "dft", "energy_above_hull_meV_per_atom": 70, "magnetic_order": "antiferromagnetic", "kind_of_order_is_decided_in_this_method": false}, "notes_on_the_results": {"notes": ["The mean ε₁ first rises through zero at 7.00 eV, but with an ε₂ of 3.6 that is too damped to count as a plasmon. With such a loss a zero counts only if its width is under a fifth of its energy, and this one's width is 5.27 eV. The mean ε has no plasmon up to 24 eV.", "The mean ε₂ of the transitions between bands is already over 1 at 0.3 eV, the lowest energy that is looked at, so no onset is given.", "At 633 nm, depending on the polarisation, it reflects 63% across c and 68% along c, a contrast of 5 points.", "The absorption of a small sphere of it in water has no strong, clear peak between 0.5 and 5 eV, but rises to 86 μm² per μm³ by 5 eV. The sphere's plasmon needs ε₁ near −3.5 and a small ε₂.", "From 1.04 eV to 1.62 eV, ε₁ is negative for one polarisation and positive for another, and that is the widest of several such stretches. But to count as hyperbolic it has to be larger in size than ε₂ in both, and no such range is 0.05 eV wide. Within that stretch it comes nearest at 1.16 eV, where ε is −6.9 + 44i across c and 3.3 + 39i along c.", "The remaining notes are on the crystal's structure and ground state.", "The magnetic order is undecided, since the lowest states are too close to rank with confidence. DFT often gives a metal weak moments that the real one lacks, so this one's may not be real."]}, "run_times": {"this_property": ["r²SCAN single point with independent-particle optics (8 atoms, 1,936 k-points, 484-point k-mesh for the optics, 121 bands, k·p interpolation between the k-points, spin-polarised): 94 s on 16 vCPUs (Intel Xeon)."]}}